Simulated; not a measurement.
{"formula": "Ca4PdAg3", "space_group": "P4/mmm", "property": "optical response and colour of a metal", "method": {"name": "r²SCAN", "program": "dft", "known_error": "In our tests on 21 metals, its reflectance near 633 nm missed the measured one by 4 percentage points in the median, but by 19 to 28 in copper, TiN and AuAl₂, and in an earlier test by 38 in VN."}, "notes": ["The spectrum is that of independent particles, without local fields or spin–orbit coupling. The free electrons' damping isn't calculated, but taken as 0.1 eV. The transitions between bands are smeared by 0.1 eV, and their lifetimes, which would smooth peaks and dips, are left out.", "A reflectance is a flat surface's at normal incidence, and the colour is that of its mirror reflection in daylight. They and ε are means over polarisations. The film is free-standing and has that mean ε, and the sunlight is AM1.5G. The sphere is far smaller than the wavelength, and a value for a range is a mean over photon energy.", "r²SCAN puts the filled d bands of Ag too high, so any transitions from them begin too low, in a true metal by some tenths of an eV.", "The lowest plasmon is taken as the first energy at which ε₁ rises through zero with an ε₂ under 2, or under 5 if that zero is sharp. The strongest peak of energy loss can lie far higher. Over 8 eV ε₁ often grazes zero, so the plasmon can be many eV wide, and another zero could have counted. Its energy hasn't been tested against measurement."], "structure": {"cell": {"a": 3.639, "c": 14.572}, "sites": [["Ca", "2g", 0, 0, 0.1151], ["Ca", "2g", 0, 0, 0.3718], ["Pd", "1c", 0.5, 0.5, 0], ["Ag", "1d", 0.5, 0.5, 0.5], ["Ag", "2h", 0.5, 0.5, 0.243]], "relaxed_in": "r²SCAN", "starting_structure": "a calculated one from the Alexandria database"}, "values": {"unscreened_plasma_energy_of_free_electrons_eV": 5.64, "least_unscreened_plasma_energy_over_polarisations_eV": 5.39, "polarisation_of_plasmon_and_onset": "none, as they are those of the mean ε", "lowest_plasmon_eV": 10.28, "interband_onset_eV": null, "reflectance_percent": {"450 nm": 52, "550 nm": 70, "633 nm": 72, "650 nm": 73}, "permittivity_at_633_nm": {"ε1": -10, "ε2": 7.6}, "interband_ε2": {"0.5 eV": 24, "0.75 eV": 10, "1 eV": 21, "1.25 eV": 19, "1.5 eV": 11, "2 eV": 6.8, "3 eV": 3.9, "5 eV": 3.3}, "plasmonic_quality_−ε1/ε2_at_633_nm": 1.4, "colour_CIELAB": {"L*": 87, "a*": -3, "b*": 14, "C*": 14}, "sunlight_absorbed_by_an_opaque_piece_percent": 28, "daylight_through_a_10_nm_film_percent": 51, "width_of_hyperbolic_range_eV": 0.0, "absorption_of_a_small_sphere_in_water_um2_per_um3": {"400 to 700 nm": 47, "700 to 1350 nm": 5.3}, "mean_interband_ε2_from_800_to_2500_nm": 16}, "ground_state": {"method": "r²SCAN", "program": "dft", "energy_above_hull_meV_per_atom": 28, "magnetic_order": "none"}, "notes_on_the_results": {"notes": ["The free electrons' plasma energy is 5.64 eV (5.8 across c and 5.4 along c). The mean ε₁ first rises through zero at 4.06 eV, but with an ε₂ of 2.6 that is too damped to count as a plasmon. With such a loss a zero counts only if its width is under a fifth of its energy, and this one's width is 1.41 eV. The lowest zero that is sharp, or has little loss, is the plasmon at 10.28 eV. By axis, the lowest plasmons are: none under 8 eV (a zero at 4.08 eV is too damped) across c and 7.62 eV (a zero at 4.04 eV is too damped) along c.", "Up to 8 eV, the mean ε₂ of the transitions between bands has local peaks of 23 at 1.1 eV, 3.9 at 4.8 eV and 4.3 at 6.0 eV. It is already over 1 at 0.3 eV, the lowest energy that is looked at, so no onset is given. A clear window, in which it stays under 1 just above the plasmon, is looked for only where the plasmon lies under 5 eV.", "At 633 nm, depending on the polarisation, it reflects 74% across c and 70% along c, a contrast of 4 points.", "Between 0.5 and 5 eV, a small sphere of it in water absorbs with its most prominent peak at 3.60 eV, where its cross-section for each volume is 87 μm² per μm³ and ε is −1.6 + 3.3i. The sphere's plasmon needs ε₁ near −3.5 and a small ε₂.", "From 6.01 eV to 6.20 eV, ε₁ is negative for one polarisation and positive for another, and that is the widest of several such stretches. But to count as hyperbolic it has to be larger in size than ε₂ in both, and no such range is 0.05 eV wide. Within that stretch it comes nearest at 6.08 eV, where ε is 0.27 + 4.1i across c and −0.31 + 4.5i along c.", "The remaining notes are on the crystal's structure and ground state.", "Another structure of this formula, one from Alexandria in space group Pmm2, lies 24 meV per atom below the crystal."]}, "run_times": {"this_property": ["r²SCAN single point with independent-particle optics (8 atoms, 288 k-points, 139 bands, k·p interpolation between the k-points): 2.2 min on 4 vCPUs (Intel Xeon)."]}}